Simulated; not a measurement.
{"formula": "CdMn2(P2O7)2", "space_group": "P-1", "property": "band gap", "method": {"name": "HSE06, without phonons or spin–orbit coupling", "program": "dft", "known_error": "In our tests on 44 magnetic insulators of 3d metals, HSE06 missed the measured gap, mostly an edge of absorption, by 0.7 eV on average, and was usually too wide."}, "notes": ["Whether the gap is direct is judged in the zone of the magnetic cell, which is twice as large as the crystal's primitive cell and folds its bands.", "Excitations within a partly filled d shell can absorb light far below this gap.", "The remaining notes are on the crystal's structure and ground state.", "r²SCAN+U can choose the wrong magnetic order, or give one to a crystal that really has none."], "values": {"band_gap_eV": 3.27, "gap_type": "direct", "least_direct_gap_eV": 3.27, "sizes_of_the_largest_moments_within_atomic_spheres_μB": {"Mn": 3.29}}, "structure": {"cell": {"a": 4.757, "b": 7.078, "c": 7.863, "alpha": 85.93, "beta": 85.97, "gamma": 70.81}, "sites": [["Cd", "1a", 0, 0, 0], ["Mn", "1b", 0, 0, 0.5], ["Mn", "1e", 0.5, 0.5, 0], ["P", "2i", 0.0336, 0.3818, 0.2434], ["P", "2i", 0.4027, 0.2044, 0.7247], ["O", "2i", 0.0875, 0.2125, 0.375], ["O", "2i", 0.1, 0.6617, 0.9166], ["O", "2i", 0.2027, 0.0737, 0.7414], ["O", "2i", 0.1989, 0.4298, 0.6747], ["O", "2i", 0.3224, 0.427, 0.2017], ["O", "2i", 0.3778, 0.832, 0.4278], ["O", "2i", 0.4612, 0.7908, 0.1057]], "relaxed_in": "r²SCAN+U (U = 1.7 eV on Mn)", "starting_structure": "a guess, made by putting other elements into another crystal's structure, and relaxing or resizing it with learned potentials"}, "ground_state": {"method": "r²SCAN+U", "program": "dft", "energy_above_hull_meV_per_atom": 0, "band_gap_eV": 1.74, "magnetic_order": "antiferromagnetic"}, "run_times": {"this_property": ["HSE06 single point with band energies (42 atoms, 20 k-points, bands at 6 k-points, spin-polarised): 65 s on 32 vCPUs (AMD EPYC)."]}}